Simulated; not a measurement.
{"material": "amorphous SiO₂/largely crystalline HfO₂ with an oxide layer of 75% Eu and 25% U", "family": "dipole layers between amorphous silica and largely crystalline hafnia", "design": {"dopant": "Eu", "codopant": "U", "share": 25}, "added_cations_1e14_per_cm2": {"Eu": 5.44, "U": 1.81}, "method": "Learned potentials made this structure. NEP89 quenched the two films, and PET-MAD relaxed them, and then, with every mass set to 25 u, melted the middle of the stack at 5000 K, held it at 3200 K for 4.5 ps, cooled it to 1400 K in 9 ps and then to 100 K, and relaxed it. r²SCAN in VASP at 420 eV (PAW, Γ point, dipole correction) then relaxed it for up to 12 steps, towards 0.12 eV/Å. Atoms tagged 0 stayed where the potentials put them, and those tagged 2 moved as one body. A threshold shift is the vacuum step of a blank, which is the same stack with a layer of HfO₂, less this stack's. The learned potential is poor for open 4f shells, so it melted Y in place of Eu, and only the DFT relaxation tells the two apart. There Eu is trivalent, with its 4f electrons held in the core, so their levels are left out of the gap. Our DFT code has no PAW file of Eu, Gd or Yb with 4f in the core, so VASP calculated these cells. The undoped ones are our DFT code's.", "check_against_measurements": "This method missed its check: for six elements, differences between mean shifts were 0.32 V off, where 0.25 was allowed and predicting no change gives 0.44. That supports a large change's direction, and not its size. The other quantities are unchecked. No measured shift was compared for Eu. No measured shift was compared for U.", "limits": "There is no silicon channel, gate metal or fixed charge, and the layer was put at the interface by hand. The potentials have no explicit long-range electrostatics. PET-MAD's energies favour large dipoles more than r²SCAN's do, so it probably exaggerates differences between layers. The slab's free faces can set its gap. The melt's height is fixed by an assumed volume for each oxide, which the added thickness mostly repeats.", "note": "This is one small glass. Its step scatters from glass to glass by 0.6 to 1.2 V, depending on the layer, so only the mean of many is a prediction. A state's shares are of its weight inside VASP's PAW spheres, and another division would give other shares.", "zero_of_the_shifts": "The blank only adds HfO₂ to HfO₂, which should shift nothing, yet its vacuum step lies 0.26 ± 0.05 V from that of the stack with no layer, for an unknown cause. So the zero of these shifts is unsure by about that much, and those from the blank were mostly more negative than the measured ones.", "threshold_shift_of_all_cells_V": {"mean": -0.337, "standard_error": 0.071, "cells": 123, "mean_from_the_stack_with_no_layer": -0.099}, "r2SCAN": {"vacuum_step_hafnia_less_silica_eV": -1.068, "slab_gap_eV": 0.842, "highest_filled_state_shares": {"O": 0.94, "Si": 0.0, "Hf": 0.06, "Eu": 0.0, "U": 0.0}, "lowest_empty_state_shares": {"O": 0.01, "Si": 0.0, "Hf": 0.0, "Eu": 0.0, "U": 0.99}, "threshold_shift_V": -0.425, "largest_force_left_eV_per_angstrom": 0.18, "dopants": {"Eu": {"effective_coordination_number": 4.99, "oxygen_bond_angstrom": 2.298, "share_of_its_oxygens_on_Si": 0.3, "share_of_its_oxygens_on_Hf": 0.7}, "U": {"effective_coordination_number": 4.91, "oxygen_bond_angstrom": 2.044, "share_of_its_oxygens_on_Si": 0.45, "share_of_its_oxygens_on_Hf": 0.36}}, "Si_O_Si_bridges": 41, "oxygens_on_one_Si": 14, "O_O_bonds": 0}, "HSE06_on_that_structure": {"slab_gap_eV": 2.336}, "structure_from_the_learned_potentials": {"cell_angstrom": [10.5, 10.5, 30.0], "elements": "O Si Si O O Si Si O O Si O O Si O O O O O Si O O O O O O O O O Si O O Si O O O Si Si O O O Si O O O Si O O Si O O Si Si Si O Si O O O O Si O O Si Si Si O Si Si O O O O Hf Hf O Hf Hf O O O Hf Hf O O O O O O O O O O Hf O O O Hf Hf Hf O O O O O O Hf O Hf O O O O O O O O O Hf Hf Hf O O O Hf O O O Hf O O Hf Hf Hf O O Hf O O Hf O O Hf O Hf Eu Eu O O O O O Eu O O O U O Eu O O Eu O O O U O Eu", "tags": "10001011111010010011000010101010111011110000100001011100011010100010011012111211221212221212222112122111222112121122222121111112121121222211112211111111111111111111111", "positions_angstrom": [[10.222, 0.231, 9.971], [2.773, 7.508, 6.264], [5.548, 6.995, 7.068], [3.584, 1.217, 8.009], [2.168, 1.075, 10.213], [3.217, 6.475, 8.774], [10.329, 4.327, 10.535], [3.946, 0.946, 12.967], [4.671, 0.74, 10.354], [7.47, 10.426, 11.473], [8.356, 2.423, 9.416], [2.497, 7.604, 7.863], [4.067, 5.08, 17.199], [8.548, 8.969, 6.106], [0.393, 4.509, 6.842], [0.275, 7.692, 14.891], [6.854, 7.806, 7.58], [10.115, 5.268, 9.206], [3.546, 1.575, 9.564], [5.96, 9.954, 12.128], [9.142, 8.653, 8.676], [6.147, 5.694, 6.306], [2.276, 0.732, 5.876], [8.913, 0.657, 7.643], [5.126, 6.64, 13.034], [10.33, 0.14, 5.499], [1.707, 2.94, 14.122], [8.212, 4.478, 7.55], [0.645, 1.422, 10.561], [4.796, 1.503, 5.726], [8.864, 3.986, 11.293], [2.027, 4.667, 6.796], [2.957, 6.872, 10.316], [0.377, 2.891, 9.975], [3.821, 3.14, 9.825], [0.05, 9.358, 9.097], [5.25, 3.893, 9.794], [0.336, 2.082, 17.052], [8.416, 9.338, 12.155], [1.56, 7.815, 12.486], [6.69, 4.342, 7.007], [7.545, 0.778, 5.383], [4.416, 7.71, 6.112], [2.776, 3.269, 6.386], [0.401, 2.033, 13.676], [5.593, 3.934, 8.149], [2.401, 5.958, 5.828], [9.656, 5.201, 7.658], [9.346, 6.672, 7.047], [7.902, 1.468, 11.914], [8.824, 0.057, 6.111], [5.345, 5.162, 12.492], [2.249, 8.138, 11.083], [1.042, 8.565, 10.072], [1.202, 10.078, 6.204], [2.55, 5.073, 8.284], [4.798, 6.534, 8.428], [0.807, 4.932, 11.62], [5.177, 5.154, 10.834], [6.364, 1.635, 6.14], [6.3, 3.005, 10.642], [6.475, 1.238, 7.722], [7.858, 2.774, 10.928], [3.366, 1.736, 6.493], [7.773, 1.135, 8.705], [0.888, 9.844, 7.794], [4.418, 10.47, 11.745], [8.456, 7.984, 7.372], [6.737, 3.186, 5.895], [7.443, 6.597, 15.097], [7.371, 0.03, 9.85], [1.851, 8.677, 5.61], [4.474, 10.381, 19.993], [4.559, 2.209, 24.192], [5.096, 10.252, 18.07], [8.083, 9.015, 20.497], [4.589, 3.566, 20.418], [2.808, 1.06, 24.616], [2.191, 9.013, 16.65], [8.268, 9.82, 18.689], [2.806, 10.126, 23.088], [6.311, 10.124, 23.086], [9.333, 6.032, 13.106], [4.558, 3.462, 22.61], [9.832, 4.739, 20.841], [6.311, 8.752, 24.556], [9.809, 8.751, 24.568], [8.07, 8.714, 22.605], [7.944, 1.397, 17.148], [2.806, 6.313, 24.617], [10.083, 9.756, 16.646], [4.559, 0.737, 22.801], [9.806, 4.871, 23.092], [8.058, 5.989, 22.797], [6.31, 1.06, 24.615], [9.241, 6.796, 17.332], [1.04, 3.901, 16.604], [4.558, 7.459, 24.188], [9.752, 6.065, 19.207], [1.05, 8.713, 22.605], [8.061, 3.464, 22.608], [9.902, 9.828, 20.871], [0.97, 0.157, 18.666], [8.413, 7.169, 20.114], [1.058, 0.74, 22.799], [2.805, 4.872, 23.095], [4.557, 5.986, 22.802], [1.318, 9.258, 20.071], [3.475, 6.56, 17.269], [6.31, 3.501, 24.563], [6.765, 4.546, 13.054], [8.061, 0.74, 22.796], [2.818, 4.426, 20.925], [0.704, 4.607, 18.414], [1.057, 3.462, 22.612], [2.804, 8.752, 24.556], [6.308, 6.311, 24.615], [8.061, 2.207, 24.19], [6.308, 4.873, 23.092], [1.383, 0.375, 16.48], [4.56, 8.712, 22.605], [0.628, 7.608, 18.995], [6.271, 4.669, 21.014], [7.262, 6.206, 17.044], [6.276, 9.93, 20.886], [6.211, 7.723, 17.668], [3.908, 1.779, 20.005], [8.06, 7.459, 24.188], [3.037, 4.195, 16.216], [9.804, 3.499, 24.566], [0.354, 7.98, 16.805], [4.143, 8.488, 17.313], [1.055, 7.46, 24.189], [2.692, 10.263, 21.062], [9.805, 6.308, 24.617], [9.809, 10.121, 23.09], [9.808, 1.056, 24.617], [1.056, 5.988, 22.801], [7.91, 3.656, 20.374], [6.496, 2.589, 19.512], [9.455, 2.255, 19.813], [9.45, 0.915, 18.353], [2.808, 3.502, 24.568], [1.058, 2.206, 24.194], [1.066, 6.009, 13.417], [6.485, 2.976, 17.331], [7.86, 9.398, 14.914], [0.133, 5.03, 15.345], [4.274, 4.192, 18.528], [5.594, 5.04, 16.635], [3.024, 1.322, 15.911], [1.024, 3.33, 20.379], [9.594, 2.917, 13.939], [3.429, 9.233, 11.429], [3.261, 8.846, 19.189], [3.809, 2.516, 14.456], [7.939, 4.139, 16.0], [9.715, 9.356, 13.91], [0.466, 1.428, 12.178], [8.018, 4.818, 18.66], [6.965, 9.865, 16.821], [4.226, 4.09, 13.172], [0.508, 0.65, 14.584], [5.114, 8.979, 15.599], [8.506, 4.815, 14.272], [5.475, 2.333, 15.41], [6.252, 8.259, 13.911]]}, "structure_after_r2SCAN": {"cell_angstrom": [10.5, 10.5, 30.0], "elements": "O Si Si O O Si Si O O Si O O Si O O O O O Si O O O O O O O O O Si O O Si O O O Si Si O O O Si O O O Si O O Si O O Si Si Si O Si O O O O Si O O Si Si Si O Si Si O O O O Hf Hf O Hf Hf O O O Hf Hf O O O O O O O O O O Hf O O O Hf Hf Hf O O O O O O Hf O Hf O O O O O O O O O Hf Hf Hf O O O Hf O O O Hf O O Hf Hf Hf O O Hf O O Hf O O Hf O Hf Eu Eu O O O O O Eu O O O U O Eu O O Eu O O O U O Eu", "tags": "10001011111010010011000010101010111011110000100001011100011010100010011012111211221212221212222112122111222112121122222121111112121121222211112211111111111111111111111", "positions_angstrom": [[10.204, 0.228, 9.941], [2.773, 7.508, 6.264], [5.548, 6.995, 7.068], [3.584, 1.217, 8.009], [2.171, 1.041, 10.201], [3.217, 6.475, 8.774], [10.362, 4.29, 10.498], [3.919, 0.867, 12.908], [4.677, 0.701, 10.316], [7.486, 10.384, 11.429], [8.346, 2.424, 9.421], [2.497, 7.604, 7.863], [4.084, 5.051, 16.992], [8.548, 8.969, 6.106], [0.393, 4.509, 6.842], [0.543, 7.44, 14.882], [6.854, 7.806, 7.58], [10.115, 5.268, 9.206], [3.545, 1.552, 9.557], [5.969, 9.905, 12.058], [9.142, 8.653, 8.676], [6.147, 5.694, 6.306], [2.276, 0.732, 5.876], [8.913, 0.657, 7.643], [4.845, 6.523, 13.043], [10.33, 0.14, 5.499], [1.656, 2.848, 14.072], [8.212, 4.478, 7.55], [0.643, 1.413, 10.497], [4.796, 1.503, 5.726], [8.914, 3.936, 11.313], [2.027, 4.667, 6.796], [2.928, 6.843, 10.322], [0.38, 2.869, 9.877], [3.819, 3.112, 9.831], [0.05, 9.358, 9.097], [5.239, 3.879, 9.774], [0.389, 1.976, 16.968], [8.446, 9.273, 12.028], [1.488, 7.822, 12.453], [6.69, 4.342, 7.007], [7.545, 0.778, 5.383], [4.416, 7.71, 6.112], [2.776, 3.269, 6.386], [0.343, 1.914, 13.619], [5.593, 3.934, 8.149], [2.401, 5.958, 5.828], [9.656, 5.201, 7.658], [9.346, 6.672, 7.047], [7.861, 1.433, 11.901], [8.824, 0.057, 6.111], [5.27, 5.112, 12.438], [2.227, 8.121, 11.065], [1.043, 8.56, 10.053], [1.202, 10.078, 6.204], [2.55, 5.073, 8.284], [4.798, 6.534, 8.428], [0.884, 4.831, 11.576], [5.124, 5.157, 10.784], [6.364, 1.635, 6.14], [6.303, 3.031, 10.647], [6.475, 1.238, 7.722], [7.855, 2.755, 10.936], [3.366, 1.736, 6.493], [7.773, 1.135, 8.705], [0.888, 9.844, 7.794], [4.427, 10.411, 11.69], [8.456, 7.984, 7.372], [6.737, 3.186, 5.895], [7.526, 6.5, 14.89], [7.365, 0.015, 9.816], [1.851, 8.677, 5.61], [4.44, 10.36, 19.807], [4.538, 2.18, 23.943], [5.082, 10.218, 17.908], [8.045, 8.939, 20.279], [4.581, 3.527, 20.206], [2.787, 1.032, 24.367], [2.264, 8.972, 16.56], [8.297, 9.74, 18.49], [2.785, 10.098, 22.84], [6.29, 10.096, 22.838], [9.512, 6.088, 13.058], [4.538, 3.433, 22.361], [9.805, 4.664, 20.623], [6.29, 8.723, 24.308], [9.788, 8.722, 24.319], [8.049, 8.685, 22.357], [8.031, 1.373, 17.001], [2.786, 6.284, 24.368], [10.16, 9.568, 16.447], [4.538, 0.708, 22.552], [9.785, 4.842, 22.844], [8.037, 5.961, 22.548], [6.289, 1.031, 24.366], [9.286, 6.714, 17.16], [1.052, 3.776, 16.44], [4.537, 7.431, 23.94], [9.747, 5.973, 19.029], [1.03, 8.685, 22.357], [8.04, 3.435, 22.36], [9.867, 9.768, 20.653], [0.938, 0.026, 18.523], [8.41, 7.106, 19.877], [1.037, 0.712, 22.551], [2.784, 4.844, 22.846], [4.536, 5.958, 22.554], [1.302, 9.14, 19.966], [3.461, 6.518, 17.095], [6.289, 3.473, 24.314], [6.755, 4.627, 12.93], [8.04, 0.712, 22.548], [2.825, 4.417, 20.693], [0.709, 4.542, 18.194], [1.036, 3.433, 22.364], [2.783, 8.724, 24.308], [6.287, 6.283, 24.367], [8.04, 2.178, 23.942], [6.287, 4.845, 22.843], [1.356, 0.24, 16.378], [4.539, 8.683, 22.357], [0.666, 7.476, 18.888], [6.258, 4.639, 20.781], [7.313, 6.143, 16.856], [6.26, 9.897, 20.655], [6.238, 7.651, 17.461], [3.803, 1.771, 19.78], [8.039, 7.431, 23.939], [3.039, 4.167, 16.0], [9.783, 3.47, 24.318], [0.486, 7.835, 16.746], [4.192, 8.436, 17.193], [1.034, 7.432, 23.941], [2.643, 10.26, 20.834], [9.784, 6.279, 24.369], [9.788, 10.093, 22.842], [9.787, 1.028, 24.369], [1.035, 5.959, 22.553], [7.898, 3.601, 20.201], [6.461, 2.509, 19.393], [9.395, 2.182, 19.662], [9.466, 0.835, 18.252], [2.787, 3.473, 24.319], [1.037, 2.178, 23.946], [1.398, 5.865, 13.39], [6.507, 2.949, 17.19], [7.939, 9.194, 14.739], [0.132, 4.88, 15.186], [4.308, 4.121, 18.293], [5.602, 5.047, 16.406], [3.01, 1.265, 15.815], [1.104, 3.158, 20.14], [9.539, 2.794, 13.898], [3.437, 9.174, 11.407], [3.303, 8.771, 19.063], [3.754, 2.425, 14.366], [7.973, 4.148, 15.823], [9.873, 9.026, 13.746], [0.439, 1.426, 12.096], [7.986, 4.738, 18.451], [7.011, 9.842, 16.603], [4.191, 3.967, 13.07], [0.513, 0.517, 14.467], [5.096, 8.945, 15.437], [8.592, 4.788, 14.086], [5.456, 2.234, 15.227], [6.221, 8.159, 13.747]]}, "run_times": ["melt and quench of 2 cells with the learned potential PET-MAD, 64 runs (167 atoms): 3,577 to 6,317 s each on 4 vCPUs (AMD EPYC, Intel Xeon).", "r²SCAN relaxation in VASP, 128 runs (167 atoms): 1,064 to 16,756 s each on 16 vCPUs (AMD EPYC, Intel Xeon).", "HSE06 single point in VASP, 4 runs (167 atoms): 1,799 to 2,546 s each on 16 vCPUs (AMD EPYC)."]}